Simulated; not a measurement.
{"formula": "CaNiOs2O8", "space_group": "Cmmm", "property": "Bader charges", "method": {"name": "r²SCAN+U (U = 2.4 eV on Ni), with Bader's analysis of the density", "program": "our DFT code", "known_error": "In our tests on over 100 crystals, our DFT code's and VASP's mean charges of an element differed by 0.01 e in the median, and by about 0.3 e at most, in perchlorates, where our DFT code's match a calculation with all the electrons."}, "notes": ["A Bader charge is not an oxidation state: in a salt it's usually smaller, and in an alloy it also counts how the atoms share the space.", "Our own script averages the atoms' charges, and gives any maximum of the density on a bond between two like atoms of a non-metal or metalloid to those atoms.", "Electrons between the atoms, as in an electride, count as an atom's unless the density has a maximum there.", "The values leave out spin–orbit coupling.", "The remaining notes are on the crystal's structure and ground state.", "r²SCAN+U can choose the wrong magnetic order, or give one to a crystal that really has none."], "caution": "The crystal's structure or ground state is in some doubt; see the notes after the results.", "structure": {"cell": {"a": 6.537, "b": 6.793, "c": 6.268}, "sites": [["Ca", "2a", 0, 0, 0], ["Ni", "2d", 0, 0, 0.5], ["Os", "4l", 0, 0.5, 0.257], ["O", "4i", 0, 0.3296, 0], ["O", "4j", 0, 0.3097, 0.5], ["O", "8o", 0.2245, 0, 0.2734]], "relaxed_in": "r²SCAN+U (U = 2.4 eV on Ni)", "starting_structure": "a calculated one from the Alexandria database"}, "values": {"mean_charges_e": {"Ca": 1.61, "Ni": 1.42, "Os": 2.52, "O": -1.01}, "mean_basin_volumes_Å3": {"Ca": 10.9, "Ni": 8.8, "Os": 10.7, "O": 12.3}}, "ground_state": {"method": "r²SCAN+U", "program": "our DFT code", "energy_above_hull_meV_per_atom": 58, "magnetic_order": "antiferromagnetic"}, "notes_on_the_results": {"notes": ["The remaining notes are on the crystal's structure and ground state.", "The crystal comes out as a metal with its U, which suits insulators: a U favours moments, and an order of charges or orbitals that would open a gap can be missed."]}, "run_times": {"this_property": ["Our DFT code, r²SCAN+U single point with Bader charges (24 atoms, 384 k-points, spin-polarised): 79 s on 16 vCPUs (Intel Xeon)."]}}